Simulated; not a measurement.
{"formula": "PdAg2Zn6", "space_group": "P-62m", "property": "plasma frequency and Fermi velocity", "method": {"name": "r²SCAN", "program": "The DFT code and BoltzTraP2 26.3.1", "known_error": "In our tests on 28 metals, its plasma frequencies missed the measured ones by 13% in the median and were mostly too high, most of all in the magnets Fe and FeSn, at 1.7 and 2.6 times the measured."}, "notes": ["BoltzTraP2 interpolated the bands from 2112 irreducible k-points. The sums over the Fermi surface are at 300 K, without spin–orbit coupling. The plasma frequency is Drude's, unscreened. All electrons are taken to have one mean free path λ, which isn't calculated. Correlations that make electrons heavier are left out."], "values": {"plasma_frequency_eV": 7.47, "rms_fermi_velocity_1e5_m_per_s": 10.0, "resistivity_times_mean_free_path_1e-16_ohm_m2": 9.88, "lowest_plasma_frequency_eV": 6.48, "highest_plasma_frequency_eV": 7.93, "resistivity_times_mean_free_path_along_best_axis_1e-16_ohm_m2": 9.66, "resistivity_times_mean_free_path_along_worst_axis_1e-16_ohm_m2": 10.3}, "structure": {"cell": {"a": 7.47, "c": 2.792}, "sites": [["Pd", "1a", 0, 0, 0], ["Ag", "2d", "1/3", "2/3", 0.5], ["Zn", "3f", 0.3577, 0, 0], ["Zn", "3g", 0.7042, 0, 0.5]], "relaxed_in": "r²SCAN", "starting_structure": "a calculated one from the Alexandria database"}, "ground_state": {"method": "r²SCAN", "program": "dft", "energy_above_hull_meV_per_atom": 86, "magnetic_order": "none"}, "notes_on_the_results": {"notes": ["The plasma frequency is 7.93 eV in the ab plane and 6.48 along c, with a root mean square of 7.47. On their own k-mesh, these sums have 0.32 states per eV and atom at the Fermi level.", "The resistivity times λ is 9.66 × 10⁻¹⁶ Ω m² in the ab plane and 10.3 along c, with a harmonic mean of 9.88."]}, "run_times": {"this_property": ["r²SCAN single point with band energies, 2 runs (9 atoms, 378 k-points): 24 s (bands at 72 k-points) and 34 s (bands at 144 k-points) on 4 vCPUs (AMD EPYC).", "r²SCAN single point with band energies, 8 runs (9 atoms, 378 k-points): from 16 s (bands at 320 k-points) to 35 s (bands at 1,056 k-points) on 16 vCPUs (AMD EPYC), summing to 3.2 min.", "BoltzTraP2, band interpolation and Boltzmann transport, 5 runs (9 atoms): from 11 s (6 bands, 144 irreducible k-points) to 46 s (6 bands, 2,112 irreducible k-points) on 4 vCPUs (Intel Xeon), summing to 1.7 min.", "Together these used 62 vCPU-minutes."]}}